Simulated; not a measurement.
{"material": "amorphous Zr₃₇La₃₁Al₂₅Nb₇ oxide", "nominal_atomic_percent": {"Al": 9.07, "La": 11.25, "Nb": 2.54, "O": 63.7, "Zr": 13.43}, "how_its_cells_were_made": "The learned potential PET-MAD-S 1.6 cooled 6 melts of about 99 atoms (starting temperature 3800 to 4500 K) at 84 to 98 K/ps, with its pressure corrected to DFT's, to 45% of their starting temperature, and then to 300 K in a few ps. VASP, in r²SCAN+rVV10 without spin, then relaxed each glass's atoms and volume at 0 K. Springs kept the hot anions from pairing. So fast a quench leaves more disorder than a real glass has, and the composition may really crystallise or unmix.", "cell": "Number 5 of 6. One cell's values scatter about the glass's.", "atoms_in_the_cell": {"Al": 8, "La": 11, "Nb": 3, "O": 62, "Zr": 13}, "structure": {"method": "A learned potential's quench, last relaxed in r²SCAN+rVV10 by our DFT code.", "cubic_cell_side_angstrom": 10.854, "positions_angstrom": {"Al": [[0.26, 3.82, 0.75], [5.18, 5.76, 7.89], [7.4, 6.5, 9.73], [3.53, 3.29, 1.45], [0.95, 2.74, 3.25], [5.63, 3.76, 10.28], [7.7, 3.4, 8.15], [7.99, 10.03, 1.02]], "La": [[4.99, 0.59, 0.16], [6.29, 3.69, 4.84], [8.08, 5.42, 2.12], [4.7, 7.64, 0.96], [2.62, 5.21, 9.8], [2.12, 5.65, 3.14], [0.24, 7.58, 0.4], [7.5, 0.4, 6.93], [0.51, 1.54, 9.12], [8.02, 7.04, 6.4], [1.26, 7.78, 6.91]], "Nb": [[9.42, 9.19, 8.8], [2.9, 3.71, 6.08], [0.4, 0.66, 5.58]], "O": [[10.72, 1.38, 3.43], [5.85, 8.46, 5.82], [10.58, 6.75, 4.89], [8.31, 5.2, 4.61], [9.53, 4.99, 7.09], [0.72, 3.74, 9.84], [9.65, 7.12, 2.22], [7.94, 2.84, 3.22], [10.79, 2.51, 5.7], [9.84, 8.36, 7.09], [9.14, 6.94, 9.48], [4.49, 2.12, 2.36], [6.51, 9.44, 1.79], [2.59, 7.67, 2.26], [6.79, 3.72, 0.75], [1.01, 5.47, 0.88], [9.39, 0.17, 8.54], [2.42, 0.32, 5.33], [9.37, 0.24, 5.4], [7.44, 2.77, 6.57], [7.54, 9.21, 8.05], [3.89, 4.5, 7.45], [6.57, 2.56, 9.29], [4.3, 10.02, 3.73], [6.06, 5.58, 6.31], [4.11, 2.93, 10.68], [5.26, 10.85, 7.36], [0.8, 6.11, 8.61], [4.06, 7.07, 7.34], [8.11, 8.48, 4.38], [9.03, 9.22, 10.74], [3.11, 0.67, 9.25], [2.23, 2.41, 7.28], [0.85, 0.12, 7.25], [2.38, 2.86, 4.2], [4.39, 2.16, 5.64], [2.71, 7.54, 10.3], [10.84, 4.2, 3.25], [3.48, 9.87, 0.83], [5.06, 5.27, 9.61], [9.11, 10.47, 2.34], [7.68, 4.94, 8.96], [7.47, 0.76, 0.43], [4.04, 4.92, 4.71], [6.9, 6.69, 0.52], [5.44, 7.32, 3.44], [2.11, 0.41, 2.74], [9.19, 2.87, 8.97], [0.61, 9.51, 4.73], [9.42, 4.44, 0.39], [3.08, 9.4, 7.73], [1.05, 10.76, 10.74], [2.75, 7.66, 4.88], [3.73, 5.02, 1.57], [6.36, 7.09, 8.42], [0.51, 9.16, 2.23], [6.83, 0.34, 4.42], [0.51, 8.88, 9.14], [4.95, 9.27, 9.8], [1.46, 4.9, 5.77], [10.22, 2.01, 0.73], [1.71, 2.97, 1.61]], "Zr": [[4.57, 6.85, 5.25], [10.19, 4.65, 5.21], [5.22, 8.8, 7.9], [10.01, 5.04, 9.04], [8.58, 1.08, 3.65], [9.99, 8.33, 3.75], [6.25, 9.22, 3.84], [8.28, 2.58, 0.01], [2.35, 9.24, 3.44], [3.74, 1.16, 3.93], [2.58, 9.55, 9.87], [0.35, 0.26, 1.67], [3.34, 0.57, 7.24]]}}, "density": {"method": "The volume that VASP's r²SCAN+rVV10 gave after the learned potential's quench.", "known_error": "It was 4% from the measured density (root mean square) in 45 oxide glasses and dense films.", "g_per_cm3": 5.45}, "thermal_conductivity": {"method": "Calculated by the harmonic theory of Allen and Feldman, in r²SCAN+rVV10 without spin, by our plane-wave PAW DFT code. That relaxed the cell's atoms again at its volume, to 0.003 eV/Å, and found its force constants by perturbation theory, at 500 eV and Γ. They were interpolated to 4×4×4 wavevectors, with the long-ranged forces of the Born charges. A mode's diffusivity sums its couplings to the others by the heat flux, and we gave that sum's delta function a Gaussian's standard deviation of 1.1 meV, which is four spacings of the lower half of the modes. The modes have Bose–Einstein statistics, and the structure is frozen at every temperature. Anharmonicity, the long free paths of sound waves, any electrons' heat and a film's interfaces are left out.", "known_error": "It usually reads low, and it failed its check on films. For about 55 bulk oxide glasses at room temperature, it gave a median 0.8 of the measured value, and 0.65 to 1.1 for eight in ten. About a quarter of those were measured as diffusivities, which we multiplied by our own heat capacities. For 19 oxide and nitride films the median was 0.8 too, but that range was 0.5 to 1.6, and it predicted the changes between one laboratory's films no better than assuming none. In–Zn and In–Ga–Zn oxides read 0.45 to 0.75, and no oxide of Hf or Zr could be checked. Other temperatures are nearly unchecked, and the cold values can be much lower still, as Si₃N₄'s was at 100 K.", "at_300_k_w_per_m_k": 0.893, "along_x_y_and_z_at_300_k_w_per_m_k": [0.938, 0.906, 0.836], "by_temperature_w_per_m_k": {"100 K": 0.441, "150 K": 0.616, "200 K": 0.742, "250 K": 0.831, "300 K": 0.893, "400 K": 0.971, "500 K": 1.01, "600 K": 1.04}}, "dielectric_response": {"method": "Perturbation theory in r²SCAN+rVV10 by our DFT code, on a shifted 2×2×2 mesh, with the ions' part from the harmonic modes at Γ. One soft mode can dominate that part in a cell.", "known_error": "These weren't themselves checked against measurements. In 356 oxide cells both constants were a median 2% above those of a method in VASP, whose static constant erred by about 25% against measured oxides. That one was 1.6 to 1.8 times too high for five of nine films with much La or Zr, and only 0.4 to 0.6 of the four highest measured constants, those of Nb₂O₅, SrTa₂O₆, LaLuO₃ and a bismuth borate.", "electronic_dielectric_constant": 4.26, "static_dielectric_constant": 29.1, "mean_born_charges_e": {"Al": 2.89, "La": 4.25, "Nb": 5.75, "O": -2.45, "Zr": 4.99}}, "run_times": ["r²SCAN+rVV10 relaxation, perturbation theory with a field and Allen–Feldman sums in our DFT code (97 atoms): 509 s on 16 vCPUs (AMD EPYC)."]}